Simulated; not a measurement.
{"subject": "A step of wet etching: the Si–Ge bond of Si(OH)F₂–GeH₃, attacked in water by F⁻, with 3 further water molecules", "context": "The cluster is a free molecule that stands for one site of SiGe, with no lattice to hold it. The etchant is met in ammonium fluoride and buffered HF. Clusters and etchants are crossed systematically, so this needn't be a workable etch, and one step's rate isn't a film's etch rate.", "cluster_smiles": "O[Si:1](F)(F)[GeH3:2]", "etchant_smiles": "[F-:3]", "numbered_atoms": "1 is the centre, 2 leaves it, and 3 or an atom like it attacks. Protons on N, O, S and halogens are free to move, so the names are of the starting forms.", "total_charge": -1, "method": {"search": "A learned potential (OrbMol-v2), with a correction for the solvent that we fitted to DFT, searched at random for the complexes, intermediates and saddles, with protons passing directly or by way of the other molecules. It kept only paths on which the named etchant breaks the named bond, though a water may bind the centre too, and which leave the cluster's other bonds whole. So an attack by another of the molecules, on another bond or on a capping group may be faster. Most of that search ran on a quicker network that we taught to copy the potential, which then refined the lowest. All structures are closed shells, so no path by way of radicals, or of the solid's own electrons and holes, was searched.", "structures_and_vibrations": "B3LYP-D4 in PySCF, in a C-PCM continuum of water with SMD's radii (but at least 2 Å for metals), then converged the lowest candidates, followed each saddle downhill to both its ends by relaxations in short steps, and gave the vibrations, by differences of its forces. Its basis is def2-SVP on H to F, and def2-TZVP on heavier atoms without the main groups' f functions, with diffuse functions on N, chalcogens and halogens. Every structure, vibration and energy here is from DFT or beyond. ", "energies": "Final energies are single points by PySCF, in the def2-TZVPD basis with density fitting, in SMD's continuum of water at 25 °C, with SMD18's radii for Br and I and at least 2 Å for each metal. Elements past Kr have def2's scalar-relativistic core potentials, and there is no other relativity, no spin–orbit coupling and no counterpoise correction. The second continuum is C-PCM, with 1.2 times the van der Waals radii (1.32 Å for H, and at least 2.4 Å for metals) and no surface tensions. The values in a vacuum are on the same structures. There most ions with two or more negative charges don't bind their last electrons, which only the basis holds in. CCSD(T) is a composite estimate of its basis limit in a vacuum, with ωB97M-V's solvation energy added: Hartree–Fock in quadruple zeta, MP2's correlation extrapolated from triple and quadruple zeta (both by PySCF), and Psi4's DLPNO-CCSD(T) less its local MP2 in triple zeta, with its normal cut-offs, but for a tight one on pairs and looser ones on triples. The bases are jun-cc-pV(n+d)Z for H, B to F and Al to Cl, cc-pwCVnZ for the d block, and aug-cc-pwCVnZ less its highest diffuse shell for the heavier p block, with core potentials from Cu on. The d block's outer cores and the heavier p block's d shells are correlated, and other cores are frozen. On 14 small reactions of ours, the local approximation was 0.014 eV (0.6% of their mean size) from canonical CCSD(T) on average, and at most 0.04 eV (3%), and bound every complex a little too weakly.", "charges_and_bond_orders": "Charges, Wiberg's bond orders (both in intrinsic atomic orbitals) and frontier levels are ωB97M-V's in SMD. Atoms are numbered by their lines in that point's own structure, and angles are in degrees.", "free_energies": "A free energy adds to each method's energy the zero-point and thermal terms of a rigid rotor and harmonic oscillator, with Grimme's free-rotor entropy for soft modes, at 1 mol/L. Each state is the lowest arrangement that was found for it, with no symmetry number or entropy of conformers, so values are for one bond. Changes of conformer and of hydrogen bonds, the moves of protons away from an intermediate's centre or within the reactants' and products' complexes, and a metal's uptake of water are all taken to be fast.", "barriers_and_rates": "The barrier is the largest rise in free energy along the path, from the separate reactants, their complex, or any intermediate that is reached before that rise's top. B3LYP-D4, with estimated thermal terms, judges which minima off the path are so reached. But where such a minimum seemed deep enough to raise the barrier, and its way in lay within about 30 kJ/mol of that top, ωB97M-V at 25 °C settles it for all methods. Every method's barrier is along the path that is lowest by ωB97M-V, which needn't be its own lowest. Rates are Eyring's, with no tunnelling or recrossing. The continuum is that of pure water at 25 °C at every temperature, which is a rough stand-in for a hot or concentrated bath, and its own entropy is counted in the energy. Bringing molecules together costs a gas's entropy here, so a barrier from the separate reactants probably grows too fast with temperature, by roughly 15 kJ/mol in 100 K, and these rates give no reliable activation energy."}, "known_errors": "These calculations missed their check against measurements, in every method. On 31 measured rates of molecules in water, ωB97M-V's barriers are 13 kJ/mol (17%) off on average, which is over a hundredfold in rate. It orders 49 of 53 clearly different pairs of molecules' rates rightly, but its differences are about as far off as the measured ones are large. Against 19 etch rates of Si, Ge and their compounds, each taken as one site's barrier, it's 27 kJ/mol (30%) off, and orders only 16 of 21 clear pairs rightly, so it doesn't predict selectivities. Its 22 activation energies are 30 kJ/mol (51%) too low on average. No molecule tested an oxidation, fluoride's attack on Si, or any bond of Si or Ge but Si–O, and nothing tested HfO₂, ZrO₂, a low-k film or any III–V compound but AlN. For bonds of Ge, ωB97M-V rightly makes SiGe slower than Si in TMAH, but with a barrier 40 kJ/mol (46%) too high. That of Ge in H₂O₂ is 57 (83%) too high, which wrongly makes it slower than Si there, though it really etches far faster. In our own tests, three new searches in place of the one, with an earlier and less thorough way of following them up, moved 102 barriers by 4 kJ/mol (6%) on average, 13 of them by over 10, and by at most 26. Converging and vibrating the structures again in a triple-zeta basis on every atom moved 21 smaller cases' barriers by 1.2 kJ/mol (1.4%) on average, and by at most 4. The forces leave out the grid's response. Adding it, on a finer grid, moved 34 structures' free energies by 0.3 kJ/mol on average (0.4% of a typical barrier), and by at most 3.", "separate_reactants": {"about": "The zero of every level is the cluster alone at 1 mol/L, and the etchant together with its waters at 1 mol/L, each in the continuum.", "cluster": {"centre": "Si2", "centre's_charge": 1.66, "centre's_neighbours": [{"atoms": "Si2–Ge5", "group": "GeH₃, which leaves", "length_ang": 2.372, "bond_order": 0.93, "charge": 0.19}, {"atoms": "Si2–O1", "group": "OH", "length_ang": 1.623, "bond_order": 0.81, "charge": -0.9, "hydrogen_bonds_accepted": 0, "angle_from_the_leaving_atom": 111}, {"atoms": "Si2–F3", "group": "F", "length_ang": 1.617, "bond_order": 0.62, "charge": -0.59, "hydrogen_bonds_accepted": 0, "angle_from_the_leaving_atom": 112}, {"atoms": "Si2–F4", "group": "F", "length_ang": 1.617, "bond_order": 0.62, "charge": -0.59, "hydrogen_bonds_accepted": 0, "angle_from_the_leaving_atom": 112}], "highest_filled_eV": -10.792, "lowest_empty_eV": 0.798}, "etchant_with_its_waters": {"molecules": "F⁻ + 3 H₂O", "highest_filled_eV": -11.043, "imaginary_modes_counted_as_real_per_cm": ["44i"]}}, "mechanism": "associative: the centre takes a new group, and the bond breaks afterwards", "lowest_path_found": [{"point": "the reactants' complex", "molecules": "GeSiH₄OF₂ + F⁻ + 3 H₂O", "free_energy_at_25_C_kJ_per_mol": {"ωB97M-V": 16.7, "PBE0-D3(BJ)": 11.7, "r²SCAN-D4": 7.9, "LC-ωPBE-D3(BJ)": 19.1, "CCSD(T)": 18.6, "ωB97M-V in C-PCM": 15.4}, "energy_without_thermal_terms_by_ωB97M-V_kJ_per_mol": -52.9, "centre": "Si2", "centre's_charge": 1.67, "centre's_neighbours": [{"atoms": "Si2–Ge5", "group": "GeH₃, which leaves", "length_ang": 2.378, "bond_order": 0.91, "charge": 0.14}, {"atoms": "Si2–O1", "group": "OH", "length_ang": 1.601, "bond_order": 0.86, "charge": -0.96, "hydrogen_bonds_accepted": 0, "angle_from_the_leaving_atom": 119}, {"atoms": "Si2–F3", "group": "F", "length_ang": 1.621, "bond_order": 0.61, "charge": -0.59, "hydrogen_bonds_accepted": 0, "angle_from_the_leaving_atom": 110}, {"atoms": "Si2–F4", "group": "F", "length_ang": 1.624, "bond_order": 0.61, "charge": -0.59, "hydrogen_bonds_accepted": 0, "angle_from_the_leaving_atom": 109}]}, {"point": "saddle 1", "what": "Between the two ends of its descents, Si2–F6 forms.", "unstable_mode_per_cm": "105i", "that_mode_mostly_changes": ["Si2–F6"], "free_energy_at_25_C_kJ_per_mol": {"ωB97M-V": 14.8, "PBE0-D3(BJ)": 20.4, "r²SCAN-D4": 10.5, "LC-ωPBE-D3(BJ)": 22.4, "CCSD(T)": 19.6, "ωB97M-V in C-PCM": 12.8}, "energy_without_thermal_terms_by_ωB97M-V_kJ_per_mol": -49.3, "note": "By ωB97M-V, with the thermal terms, it lies under a neighbouring minimum, and so is no barrier from that side.", "centre": "Si2", "centre's_charge": 1.65, "centre's_neighbours": [{"atoms": "Si2–Ge5", "group": "GeH₃, which leaves", "length_ang": 2.372, "bond_order": 0.91, "charge": 0.16}, {"atoms": "Si2–O1", "group": "OH", "length_ang": 1.63, "bond_order": 0.8, "charge": -0.92, "hydrogen_bonds_accepted": 0, "angle_from_the_leaving_atom": 122}, {"atoms": "Si2–F3", "group": "F", "length_ang": 1.623, "bond_order": 0.61, "charge": -0.59, "hydrogen_bonds_accepted": 0, "angle_from_the_leaving_atom": 116}, {"atoms": "Si2–F4", "group": "F", "length_ang": 1.648, "bond_order": 0.57, "charge": -0.62, "hydrogen_bonds_accepted": 0, "angle_from_the_leaving_atom": 103}, {"atoms": "Si2–F6", "group": "F", "length_ang": 2.369, "bond_order": 0.16, "charge": -0.64, "hydrogen_bonds_accepted": 3, "angle_from_the_leaving_atom": 77}]}, {"point": "intermediate 1", "what": "an adduct", "molecules": "GeSiH₄OF₃⁻ + 3 H₂O", "free_energy_at_25_C_kJ_per_mol": {"ωB97M-V": -11.4, "PBE0-D3(BJ)": -6.3, "r²SCAN-D4": -13.8, "LC-ωPBE-D3(BJ)": -4.3, "CCSD(T)": -7.6, "ωB97M-V in C-PCM": -17.9}, "energy_without_thermal_terms_by_ωB97M-V_kJ_per_mol": -86.3, "centre": "Si2", "centre's_charge": 1.68, "centre's_neighbours": [{"atoms": "Si2–Ge5", "group": "GeH₃, which leaves", "length_ang": 2.393, "bond_order": 0.86, "charge": 0.09}, {"atoms": "Si2–O1", "group": "OH", "length_ang": 1.683, "bond_order": 0.69, "charge": -0.88, "hydrogen_bonds_accepted": 1, "angle_from_the_leaving_atom": 125}, {"atoms": "Si2–F3", "group": "F", "length_ang": 1.712, "bond_order": 0.48, "charge": -0.65, "hydrogen_bonds_accepted": 0, "angle_from_the_leaving_atom": 90}, {"atoms": "Si2–F4", "group": "F", "length_ang": 1.751, "bond_order": 0.45, "charge": -0.64, "hydrogen_bonds_accepted": 1, "angle_from_the_leaving_atom": 91}, {"atoms": "Si2–F6", "group": "F", "length_ang": 1.648, "bond_order": 0.59, "charge": -0.6, "hydrogen_bonds_accepted": 0, "angle_from_the_leaving_atom": 120}]}, {"point": "saddle 2", "what": "Between the two ends of its descents, Si2–Ge5 breaks.", "unstable_mode_per_cm": "87i", "that_mode_mostly_changes": ["Si2–Ge5"], "free_energy_at_25_C_kJ_per_mol": {"ωB97M-V": 39.1, "PBE0-D3(BJ)": 44.3, "r²SCAN-D4": 33.3, "LC-ωPBE-D3(BJ)": 70.9, "CCSD(T)": 39.7, "ωB97M-V in C-PCM": 27.9}, "energy_without_thermal_terms_by_ωB97M-V_kJ_per_mol": -27.3, "centre": "Si2", "centre's_charge": 2.05, "centre's_neighbours": [{"atoms": "Si2–Ge5", "group": "GeH₃, which leaves", "length_ang": 3.349, "bond_order": 0.18, "charge": -0.34}, {"atoms": "Si2–O1", "group": "OH", "length_ang": 1.587, "bond_order": 0.87, "charge": -0.93, "hydrogen_bonds_accepted": 0, "angle_from_the_leaving_atom": 84}, {"atoms": "Si2–F3", "group": "F", "length_ang": 1.616, "bond_order": 0.61, "charge": -0.6, "hydrogen_bonds_accepted": 0, "angle_from_the_leaving_atom": 173}, {"atoms": "Si2–F4", "group": "F", "length_ang": 1.602, "bond_order": 0.62, "charge": -0.57, "hydrogen_bonds_accepted": 0, "angle_from_the_leaving_atom": 76}, {"atoms": "Si2–F6", "group": "F", "length_ang": 1.598, "bond_order": 0.64, "charge": -0.57, "hydrogen_bonds_accepted": 0, "angle_from_the_leaving_atom": 77}]}, {"point": "intermediate 2", "what": "an intermediate with the bond broken and a new group on the centre", "molecules": "SiHOF₃ + GeH₃⁻ + 3 H₂O", "free_energy_at_25_C_kJ_per_mol": {"ωB97M-V": 22.7, "PBE0-D3(BJ)": 23.7, "r²SCAN-D4": 11.3, "LC-ωPBE-D3(BJ)": 50.8, "CCSD(T)": 20.8, "ωB97M-V in C-PCM": 10.1}, "energy_without_thermal_terms_by_ωB97M-V_kJ_per_mol": -37.3, "centre": "Si2", "centre's_charge": 2.12, "centre's_neighbours": [{"atoms": "Si2–Ge5", "group": "GeH₃, which leaves", "length_ang": 4.326, "bond_order": 0, "charge": -0.39}, {"atoms": "Si2–O1", "group": "OH", "length_ang": 1.576, "bond_order": 0.9, "charge": -0.96, "hydrogen_bonds_accepted": 0, "angle_from_the_leaving_atom": 100}, {"atoms": "Si2–F3", "group": "F", "length_ang": 1.592, "bond_order": 0.65, "charge": -0.58, "hydrogen_bonds_accepted": 0, "angle_from_the_leaving_atom": 150}, {"atoms": "Si2–F4", "group": "F", "length_ang": 1.593, "bond_order": 0.64, "charge": -0.57, "hydrogen_bonds_accepted": 0, "angle_from_the_leaving_atom": 60}, {"atoms": "Si2–F6", "group": "F", "length_ang": 1.592, "bond_order": 0.64, "charge": -0.57, "hydrogen_bonds_accepted": 0, "angle_from_the_leaving_atom": 59}]}, {"point": "saddle 3", "what": "Between the two ends of its descents, H10 moves from O1 to O8.", "unstable_mode_per_cm": "471i", "that_mode_mostly_changes": ["O8–H10", "O1–H10"], "free_energy_at_25_C_kJ_per_mol": {"ωB97M-V": 26.2, "PBE0-D3(BJ)": 24.7, "r²SCAN-D4": 9.4, "LC-ωPBE-D3(BJ)": 52.0, "CCSD(T)": 25.5, "ωB97M-V in C-PCM": 11.8}, "energy_without_thermal_terms_by_ωB97M-V_kJ_per_mol": -28.1, "note": "By ωB97M-V, with the thermal terms, it lies under a neighbouring minimum, and so is no barrier from that side.", "centre": "Si2", "centre's_charge": 2.1, "centre's_neighbours": [{"atoms": "Si2–Ge5", "group": "GeH₃, which leaves", "length_ang": 4.186, "bond_order": 0, "charge": -0.4}, {"atoms": "Si2–O1", "group": "OH", "length_ang": 1.57, "bond_order": 0.93, "charge": -0.98, "hydrogen_bonds_accepted": 1, "angle_from_the_leaving_atom": 82}, {"atoms": "Si2–F3", "group": "F", "length_ang": 1.597, "bond_order": 0.64, "charge": -0.58, "hydrogen_bonds_accepted": 0, "angle_from_the_leaving_atom": 165}, {"atoms": "Si2–F4", "group": "F", "length_ang": 1.597, "bond_order": 0.64, "charge": -0.58, "hydrogen_bonds_accepted": 0, "angle_from_the_leaving_atom": 63}, {"atoms": "Si2–F6", "group": "F", "length_ang": 1.596, "bond_order": 0.64, "charge": -0.58, "hydrogen_bonds_accepted": 0, "angle_from_the_leaving_atom": 73}], "other_changing_bonds": [{"atoms": "O1–H10", "length_ang": 1.171, "bond_order": 0.45}, {"atoms": "O8–H10", "length_ang": 1.245, "bond_order": 0.38}]}, {"point": "intermediate 3", "what": "an intermediate with the bond broken and a new group on the centre", "molecules": "SiOF₃⁻ + GeH₃⁻ + H₃O⁺ + 2 H₂O", "free_energy_at_25_C_kJ_per_mol": {"ωB97M-V": 36.9, "PBE0-D3(BJ)": 33.7, "r²SCAN-D4": 18.4, "LC-ωPBE-D3(BJ)": 60.9, "CCSD(T)": 37.1, "ωB97M-V in C-PCM": 24.8}, "energy_without_thermal_terms_by_ωB97M-V_kJ_per_mol": -24.6, "centre": "Si2", "centre's_charge": 2.06, "centre's_neighbours": [{"atoms": "Si2–Ge5", "group": "GeH₃, which leaves", "length_ang": 4.262, "bond_order": 0, "charge": -0.35}, {"atoms": "Si2–O1", "group": "O", "length_ang": 1.557, "bond_order": 1.02, "charge": -1.06, "hydrogen_bonds_accepted": 2, "angle_from_the_leaving_atom": 81}, {"atoms": "Si2–F3", "group": "F", "length_ang": 1.606, "bond_order": 0.63, "charge": -0.59, "hydrogen_bonds_accepted": 0, "angle_from_the_leaving_atom": 163}, {"atoms": "Si2–F4", "group": "F", "length_ang": 1.605, "bond_order": 0.62, "charge": -0.59, "hydrogen_bonds_accepted": 0, "angle_from_the_leaving_atom": 62}, {"atoms": "Si2–F6", "group": "F", "length_ang": 1.605, "bond_order": 0.62, "charge": -0.59, "hydrogen_bonds_accepted": 0, "angle_from_the_leaving_atom": 74}]}, {"point": "saddle 4", "what": "Between the two ends of its descents, H17 moves from O8 to Ge5.", "unstable_mode_per_cm": "847i", "that_mode_mostly_changes": ["O8–H17", "Ge5–H17"], "free_energy_at_25_C_kJ_per_mol": {"ωB97M-V": 35.4, "PBE0-D3(BJ)": 30.7, "r²SCAN-D4": 13.1, "LC-ωPBE-D3(BJ)": 55.7, "CCSD(T)": 36.3, "ωB97M-V in C-PCM": 21.0}, "energy_without_thermal_terms_by_ωB97M-V_kJ_per_mol": -19.0, "note": "By ωB97M-V, with the thermal terms, it lies under a neighbouring minimum, and so is no barrier from that side.", "centre": "Si2", "centre's_charge": 2.05, "centre's_neighbours": [{"atoms": "Si2–Ge5", "group": "GeH₃, which leaves", "length_ang": 4.264, "bond_order": 0, "charge": -0.21}, {"atoms": "Si2–O1", "group": "O", "length_ang": 1.554, "bond_order": 1.04, "charge": -1.07, "hydrogen_bonds_accepted": 2, "angle_from_the_leaving_atom": 81}, {"atoms": "Si2–F3", "group": "F", "length_ang": 1.608, "bond_order": 0.62, "charge": -0.59, "hydrogen_bonds_accepted": 0, "angle_from_the_leaving_atom": 164}, {"atoms": "Si2–F4", "group": "F", "length_ang": 1.608, "bond_order": 0.62, "charge": -0.59, "hydrogen_bonds_accepted": 0, "angle_from_the_leaving_atom": 65}, {"atoms": "Si2–F6", "group": "F", "length_ang": 1.606, "bond_order": 0.62, "charge": -0.59, "hydrogen_bonds_accepted": 0, "angle_from_the_leaving_atom": 71}], "other_changing_bonds": [{"atoms": "Ge5–H17", "length_ang": 1.932, "bond_order": 0.46}, {"atoms": "O8–H17", "length_ang": 1.175, "bond_order": 0.46}], "other_imaginary_modes_counted_as_real_per_cm": ["17i"]}, {"point": "the products' complex", "molecules": "SiH₂O₂F₃⁻ + GeH₄ + 2 H₂O", "free_energy_at_25_C_kJ_per_mol": {"ωB97M-V": -108.5, "PBE0-D3(BJ)": -88.7, "r²SCAN-D4": -107.6, "LC-ωPBE-D3(BJ)": -95.8, "CCSD(T)": -107.3, "ωB97M-V in C-PCM": -114.5}, "energy_without_thermal_terms_by_ωB97M-V_kJ_per_mol": -177.4, "centre": "Si2", "centre's_charge": 2.0, "centre's_neighbours": [{"atoms": "Si2–Ge5", "group": "GeH₄, which leaves", "length_ang": 4.407, "bond_order": 0, "charge": 0.39}, {"atoms": "Si2–O1", "group": "OH", "length_ang": 1.676, "bond_order": 0.69, "charge": -0.9, "hydrogen_bonds_accepted": 1}, {"atoms": "Si2–F3", "group": "F", "length_ang": 1.716, "bond_order": 0.5, "charge": -0.66, "hydrogen_bonds_accepted": 0}, {"atoms": "Si2–F4", "group": "F", "length_ang": 1.644, "bond_order": 0.59, "charge": -0.61, "hydrogen_bonds_accepted": 0}, {"atoms": "Si2–F6", "group": "F", "length_ang": 1.69, "bond_order": 0.5, "charge": -0.66, "hydrogen_bonds_accepted": 0}, {"atoms": "Si2–O7", "group": "OH", "length_ang": 1.678, "bond_order": 0.68, "charge": -0.88, "hydrogen_bonds_accepted": 1}]}], "barrier": {"at_25_C_kJ_per_mol": {"ωB97M-V": 50.5, "PBE0-D3(BJ)": 50.6, "r²SCAN-D4": 47.1, "LC-ωPBE-D3(BJ)": 75.2, "CCSD(T)": 47.2, "ωB97M-V in C-PCM": 45.8}, "range_over_the_methods_kJ_per_mol": 29.4, "that_range_as_percent_of_ωB97M-V's_barrier": 58, "by_ωB97M-V_it_runs": "from intermediate 1 to saddle 2", "its_parts_by_ωB97M-V_kJ_per_mol": {"energy_in_a_vacuum": 35.6, "the_continuum": 23.4, "zero_point_energy": -8.2, "thermal_enthalpy": -0.9, "minus_T_times_entropy": 0.7}, "the_same_rise_by_the_structures'_B3LYP-D4_kJ_per_mol": 60.7}, "rates": [{"celsius": 25, "barrier_by_ωB97M-V_kJ_per_mol": 50.5, "log10_of_the_rate_per_second_with_1_mol_per_L_of_etchant": {"ωB97M-V": 3.9, "PBE0-D3(BJ)": 3.9, "r²SCAN-D4": 4.5, "LC-ωPBE-D3(BJ)": -0.4, "CCSD(T)": 4.5, "ωB97M-V in C-PCM": 4.8}, "log10_of_the_dilute_rate_constant_from_the_separate_reactants_by_ωB97M-V_L_per_mol_s": 5.9}, {"celsius": 80, "barrier_by_ωB97M-V_kJ_per_mol": 50.6, "log10_of_the_rate_per_second_with_1_mol_per_L_of_etchant": {"ωB97M-V": 5.4, "PBE0-D3(BJ)": 4.7, "r²SCAN-D4": 5.9, "LC-ωPBE-D3(BJ)": 0.7, "CCSD(T)": 5.3, "ωB97M-V in C-PCM": 6.1}}], "another_path": {"mechanism": "associative: the centre takes a new group, and the bond breaks afterwards", "points": ["the reactants' complex", "saddle 1", "intermediate 1", {"point": "saddle 5", "what": "Between the two ends of its descents, Si2–Ge5 breaks and H10 moves from O1 to Ge5.", "unstable_mode_per_cm": "143i", "that_mode_mostly_changes": ["Ge5–H10", "Si2–Ge5"], "free_energy_at_25_C_kJ_per_mol": {"ωB97M-V": 42.5, "PBE0-D3(BJ)": 49.5, "r²SCAN-D4": 39.8, "LC-ωPBE-D3(BJ)": 72.3, "CCSD(T)": 40.4, "ωB97M-V in C-PCM": 30.5}, "energy_without_thermal_terms_by_ωB97M-V_kJ_per_mol": -14.6, "centre": "Si2", "centre's_charge": 2.06, "centre's_neighbours": [{"atoms": "Si2–Ge5", "group": "GeH₃, which leaves", "length_ang": 3.286, "bond_order": 0.18, "charge": -0.37}, {"atoms": "Si2–O1", "group": "OH", "length_ang": 1.622, "bond_order": 0.77, "charge": -0.87, "hydrogen_bonds_accepted": 2, "angle_from_the_leaving_atom": 76}, {"atoms": "Si2–F3", "group": "F", "length_ang": 1.592, "bond_order": 0.65, "charge": -0.56, "hydrogen_bonds_accepted": 0, "angle_from_the_leaving_atom": 79}, {"atoms": "Si2–F4", "group": "F", "length_ang": 1.603, "bond_order": 0.63, "charge": -0.58, "hydrogen_bonds_accepted": 0, "angle_from_the_leaving_atom": 178}, {"atoms": "Si2–F6", "group": "F", "length_ang": 1.592, "bond_order": 0.65, "charge": -0.56, "hydrogen_bonds_accepted": 0, "angle_from_the_leaving_atom": 78}], "other_changing_bonds": [{"atoms": "Ge5–H10", "length_ang": 2.531, "bond_order": 0.08}], "other_imaginary_modes_counted_as_real_per_cm": ["12i"]}, "the products' complex"], "barrier_at_25_C_kJ_per_mol": {"ωB97M-V": 53.9, "PBE0-D3(BJ)": 55.9, "r²SCAN-D4": 53.6, "LC-ωPBE-D3(BJ)": 76.6, "CCSD(T)": 47.9, "ωB97M-V in C-PCM": 48.4}}, "net_reaction": {"about": "That bond's reaction with the neutral reagent, between separate molecules in the continuum with no explicit water, each at 1 mol/L but for water, which is pure. Against eight measured equilibria, ωB97M-V's net reactions are 28 kJ/mol (109%) too favourable for the four in which HF replaces a borate's OH, and 6 (47%) off on average for the rest. Against the NBS tables (Wagman et al., J. Phys. Chem. Ref. Data 11, Suppl. 2, 1982), ωB97M-V in SMD hydrates a lone HF 14 kJ/mol (43%) too weakly, and a water 4 kJ/mol (16%) too strongly, which by itself makes the side with HF too high.", "smiles": "F + O[Si](F)(F)[GeH3] >> O[Si](F)(F)F + [GeH4]", "free_energy_at_25_C_kJ_per_mol": {"ωB97M-V": -127.9, "PBE0-D3(BJ)": -114.1, "r²SCAN-D4": -132.4, "LC-ωPBE-D3(BJ)": -117.6, "CCSD(T)": -130.4, "ωB97M-V in C-PCM": -132.1}, "energy_without_thermal_terms_by_ωB97M-V_kJ_per_mol": -120.4}, "other_saddles_or_held_points": {"about": "These are the structures' own B3LYP-D4 energies, with no thermal terms, above the reactants' complex. None is on the paths above.", "list": [{"between": ["intermediate 1", "an adduct"], "is_a_saddle": true, "energy_kJ_per_mol": 17.7, "changing_bonds_ang": ["Si–O 2.37"]}, {"between": ["the products' complex", "an intermediate with the bond broken and a new group on the centre"], "is_a_saddle": true, "energy_kJ_per_mol": 30.6, "changing_bonds_ang": ["Ge–H 1.88", "O–H 1.22"]}, {"between": ["the products' complex", "an intermediate with the bond broken and a new group on the centre"], "is_a_saddle": true, "energy_kJ_per_mol": 33.6, "changing_bonds_ang": ["O–H 1.20", "O–H 1.22", "O–H 1.03"]}, {"between": ["an intermediate with the bond broken and a new group on the centre", "an adduct"], "is_a_saddle": true, "energy_kJ_per_mol": 58.9, "changing_bonds_ang": ["Si–Ge 3.25"]}, {"between": ["the products' complex", "an adduct"], "is_a_saddle": true, "energy_kJ_per_mol": 63.8, "changing_bonds_ang": ["Si–Ge 3.30", "Ge–H 2.47"]}, {"between": ["an intermediate with the bond broken and a new group on the centre", "an adduct"], "is_a_saddle": true, "energy_kJ_per_mol": 69.1, "changing_bonds_ang": ["Si–Ge 3.46", "O–H 1.05", "O–H 1.46"]}]}, "starts_in_the_search": 8096, "series": ["Si–GeH₃, with OH or F on the centre, in which what changes is the number of F groups on the centre", "Si(OH)F₂–GeH₃ with each etchant"], "structures_ang": {"the separate cluster": ["O -0.766 1.639 -0.743", "Si 0.452 0.703 -0.219", "F 1.569 0.578 -1.382", "F 1.257 1.480 0.949", "Ge -0.346 -1.411 0.504", "H -0.629 2.544 -1.069", "H 0.843 -2.242 1.009", "H -1.022 -2.110 -0.685", "H -1.358 -1.182 1.636"], "the reactants' complex": ["O -1.169 1.201 -1.935", "Si -1.103 2.135 -0.637", "F -1.024 3.660 -1.181", "F -2.530 2.123 0.137", "Ge 0.630 1.763 0.949", "F -0.719 -1.189 -1.875", "O -1.699 -1.916 0.512", "O 0.929 -2.332 1.586", "O 1.694 -1.452 -0.906", "H -0.978 0.175 -1.911", "H 0.768 3.010 1.841", "H 0.287 0.547 1.821", "H 1.956 1.514 0.211", "H -0.863 -2.089 0.992", "H -1.392 -1.658 -0.390", "H 1.087 -1.605 2.208", "H 1.279 -1.999 0.722", "H 2.052 -0.555 -0.828", "H 0.794 -1.335 -1.316"], "saddle 1": ["O -0.981 -0.777 -2.025", "Si -0.356 0.686 -1.670", "F -1.424 1.684 -0.963", "F -0.421 1.353 -3.176", "Ge 1.917 0.976 -1.058", "F -0.300 -0.126 0.555", "O -0.754 -2.609 0.014", "O 1.143 0.563 2.662", "O -2.701 0.266 1.628", "H -0.943 -1.502 -1.354", "H 2.039 1.988 0.096", "H 2.741 1.507 -2.252", "H 2.524 -0.365 -0.611", "H -0.482 -1.748 0.425", "H 0.062 -3.126 -0.065", "H 0.614 0.318 1.862", "H 1.854 1.119 2.312", "H -2.726 -0.330 2.391", "H -1.807 0.126 1.230"], "intermediate 1": ["O -0.087 0.836 -1.772", "Si -0.469 -0.790 -1.559", "F -2.132 -0.389 -1.627", "F 1.232 -1.203 -1.526", "Ge -0.825 -1.838 0.562", "F -0.617 -1.673 -2.943", "O 0.788 1.228 2.074", "O -0.912 2.465 0.294", "O 2.767 0.135 0.418", "H 0.865 1.014 -1.816", "H 0.461 -2.307 1.281", "H -1.567 -0.895 1.540", "H -1.731 -3.085 0.412", "H 0.294 0.493 2.469", "H 0.136 1.674 1.479", "H -1.846 2.284 0.478", "H 2.062 0.506 0.996", "H 2.282 -0.376 -0.257", "H -0.699 1.920 -0.501"], "saddle 2": ["O 0.777 -0.941 -1.743", "Si 1.305 0.529 -2.025", "F 2.718 0.262 -2.761", "F 1.799 1.425 -0.793", "Ge -1.519 1.473 -0.493", "F 0.589 1.425 -3.137", "O 0.980 0.729 2.084", "O 0.179 -1.905 2.169", "O -1.080 -1.924 -0.247", "H 0.005 -1.246 -1.157", "H -1.329 1.780 1.081", "H -2.558 2.676 -0.700", "H -2.673 0.379 -0.218", "H 1.595 0.866 1.346", "H 0.151 1.143 1.767", "H 0.539 -0.983 2.171", "H 0.957 -2.482 2.171", "H -0.657 -1.961 0.651", "H -1.778 -1.247 -0.167"], "intermediate 2": ["O 2.476 0.276 -0.840", "Si 2.004 -1.151 -1.314", "F 3.232 -1.963 -1.919", "F 0.900 -1.131 -2.461", "Ge -2.186 -0.958 -0.253", "F 1.402 -2.064 -0.156", "O -1.103 2.157 -1.021", "O 0.255 0.039 2.448", "O 1.092 1.824 0.553", "H -0.424 -0.488 1.979", "H -3.680 -1.378 0.145", "H -1.871 -2.328 -1.018", "H -1.569 -1.481 1.142", "H -1.500 1.255 -0.862", "H -1.768 2.779 -0.685", "H -0.208 0.402 3.220", "H 0.768 1.250 1.292", "H 1.897 0.935 -0.261", "H 0.284 2.025 0.012"], "saddle 3": ["O 0.029 -0.651 -1.409", "Si 0.294 0.635 -2.270", "F -0.324 0.498 -3.736", "F -0.345 1.975 -1.683", "Ge 1.782 2.045 1.380", "F 1.837 0.976 -2.497", "O -1.414 -1.693 1.992", "O 0.915 -1.092 0.793", "O -2.523 -1.360 -0.501", "H 0.479 -0.873 -0.351", "H 2.751 2.640 2.505", "H 0.624 3.124 1.615", "H 2.464 2.849 0.177", "H -1.477 -2.614 2.287", "H -1.919 -1.656 1.141", "H 0.111 -1.323 1.341", "H 1.219 -0.175 1.100", "H -1.669 -1.143 -0.937", "H -2.836 -2.161 -0.948"], "intermediate 3": ["O 0.375 -0.803 -1.438", "Si 0.534 0.484 -2.300", "F 0.159 0.282 -3.848", "F -0.379 1.726 -1.851", "Ge 1.248 2.197 1.536", "F 2.018 1.095 -2.343", "O -1.409 -1.762 1.811", "O 0.923 -0.954 0.989", "O -2.050 -1.897 -0.824", "H 0.728 -0.908 -0.052", "H 1.933 2.897 2.794", "H -0.065 3.100 1.546", "H 2.020 3.054 0.436", "H -1.413 -2.650 2.202", "H -1.774 -1.871 0.893", "H 0.051 -1.274 1.408", "H 1.050 0.048 1.265", "H -2.747 -1.281 -1.096", "H -1.203 -1.480 -1.127"], "saddle 4": ["O 0.366 -0.819 -1.490", "Si 0.507 0.476 -2.338", "F 0.195 0.285 -3.904", "F -0.464 1.685 -1.914", "Ge 1.230 2.139 1.521", "F 1.967 1.145 -2.327", "O -1.433 -1.707 1.842", "O 0.962 -0.910 1.001", "O -2.019 -1.900 -0.810", "H 0.766 -0.903 -0.007", "H 1.891 2.712 2.839", "H -0.089 3.012 1.526", "H 2.056 2.978 0.465", "H -1.452 -2.589 2.243", "H -1.763 -1.831 0.914", "H 0.103 -1.218 1.423", "H 1.071 0.232 1.254", "H -2.721 -1.301 -1.106", "H -1.173 -1.486 -1.129"], "the products' complex": ["O -1.103 -1.151 1.364", "Si -0.868 -1.817 -0.156", "F -2.224 -0.973 -0.782", "F -1.619 -3.233 -0.524", "Ge -0.656 2.564 -0.591", "F 0.452 -2.686 0.443", "O 0.142 -1.108 -1.292", "O 2.462 0.008 -0.292", "O 1.224 0.242 2.241", "H -1.841 -0.524 1.399", "H -0.771 1.808 -1.926", "H -1.240 3.979 -0.760", "H 0.823 2.669 -0.184", "H -1.441 1.815 0.497", "H -0.302 -0.457 -1.857", "H 1.674 -0.421 -0.703", "H 3.150 -0.675 -0.304", "H 0.400 -0.241 2.024", "H 1.736 0.202 1.403"], "saddle 5": ["O 0.021 0.221 0.203", "Si 0.058 -0.317 1.732", "F -1.070 0.189 2.735", "F -0.316 -1.866 1.550", "Ge 0.859 2.857 2.005", "F 1.462 -0.395 2.477", "O -2.415 -0.490 -1.339", "O -1.081 -2.436 -2.872", "O 1.235 -1.281 -1.931", "H 0.250 1.184 0.207", "H 2.247 3.554 1.646", "H -0.028 4.175 1.886", "H 1.046 2.928 3.585", "H -1.651 -0.151 -0.840", "H -2.025 -1.186 -1.914", "H -1.132 -2.271 -3.825", "H 1.861 -1.889 -1.508", "H 0.877 -0.742 -1.198", "H -0.199 -2.083 -2.598"]}, "run_times": ["search by a learned potential (OrbMol-v2) plus a model of solvation, 2 runs (10 to 19 atoms): 170 to 1,504 s each on 16 vCPUs (AMD EPYC, Intel Xeon).", "convergence of saddles, with the descents to their ends, by B3LYP-D4 in C-PCM water, in PySCF, 12 runs (19 atoms): 275 to 859 s each on 8 vCPUs (AMD EPYC, Intel Xeon).", "relaxation of the lowest candidates by B3LYP-D4 in C-PCM water, in PySCF, 5 runs (19 atoms): 220 to 419 s each on 8 vCPUs (AMD EPYC).", "vibrations by B3LYP-D4 in C-PCM water, in PySCF, 10 runs (19 atoms): 302 to 465 s each on 16 vCPUs (AMD EPYC, Intel Xeon).", "def2-TZVPD single points in PySCF, in four functionals in SMD water, and in ωB97M-V also in C-PCM and a vacuum, 17 runs (2 to 19 atoms): 11 to 679 s each on 4 vCPUs (AMD EPYC, Intel Xeon).", "search by a learned potential (OrbMol-v2) plus a model of solvation, 4 runs (2 to 9 atoms): 11 to 170 s each on 4 vCPUs (AMD EPYC).", "relaxation of the lowest candidates by B3LYP-D4 in C-PCM water, in PySCF, 5 runs (2 to 10 atoms): 12 to 149 s each on 4 vCPUs (AMD EPYC, Intel Xeon).", "vibrations by B3LYP-D4 in C-PCM water, in PySCF, 5 runs (2 to 10 atoms): 7 to 112 s each on 4 vCPUs (AMD EPYC, Intel Xeon)."]}